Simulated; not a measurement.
{"formula": "SrPdRhO6", "space_group": "P312", "property": "infrared spectrum", "method": {"name": "r²SCAN, from the harmonic vibrations at Γ and the Born charges, with those charges from Berry phases, and with the electronic permittivity in HSE06", "program": "dft", "known_error": "In our tests of r²SCAN on 200 measured infrared and Raman lines of 41 crystals, half of the frequencies were within 1.6% and nine in ten within 7%, soft ones worst, but no intensity was compared with a measurement; none of those tests was on a magnet."}, "notes": ["In our tests HSE06's electronic permittivity was 5% below the measured one in MnO, and 7 to 25% below PBEsol+U's in four oxides.", "By symmetry, the optical modes are 3A1, seen in Raman spectra alone; 5A2, seen in infrared spectra alone; and 8E, seen in both Raman and infrared spectra.", "Only a few kinds of bond are examined in naming a mode's motion, so it may also stretch others.", "The lines are at their harmonic, transverse frequencies. Stability away from Γ wasn't calculated. Intensities are areas, averaged over directions and for a mole of the formula as it's written. A relative one has the largest as 100, and is null where symmetry forbids the line. Brackets give the direction of the field that is absorbed. Only the main shares of the kinetic energy are given.", "The remaining notes are on the crystal's structure and ground state.", "r²SCAN can choose the wrong magnetic order, or give one to a crystal that really has none."], "caution": "Some of these results are doubtful; see the notes after them.", "structure": {"cell": {"a": 5.173, "c": 5.366}, "sites": [["Sr", "1a", 0, 0, 0], ["Pd", "1d", "1/3", "2/3", 0.5], ["Rh", "1f", "2/3", "1/3", 0.5], ["O", "6l", 0.3755, 0.0073, 0.6998]], "relaxed_in": "r²SCAN", "starting_structure": "a calculated one from the Alexandria database"}, "values": {"infrared_active_lines": 13, "strongest_line_cm-1": 501, "its_intensity_km_per_mol": 4663, "total_intensity_km_per_mol": 8793, "highest_polar_longitudinal_frequency_cm-1": 642, "lines": [{"frequency_cm-1": 110, "symmetry": "A2 (∥ c)", "relative_intensity": 5, "raman_active": false, "kinetic_energy": "Sr 56%, O 37%"}, {"frequency_cm-1": 125, "symmetry": "E (⊥ c)", "relative_intensity": 3, "raman_active": true, "kinetic_energy": "Sr 77%"}, {"frequency_cm-1": 207, "symmetry": "A2 (∥ c)", "relative_intensity": 0, "raman_active": false, "kinetic_energy": "Rh 54%, Pd 35%"}, {"frequency_cm-1": 233, "symmetry": "E (⊥ c)", "relative_intensity": 0, "raman_active": true, "kinetic_energy": "O 94%"}, {"frequency_cm-1": 244, "symmetry": "A2 (∥ c)", "relative_intensity": 0, "raman_active": false, "kinetic_energy": "O 66%, Sr 19%"}, {"frequency_cm-1": 305, "symmetry": "E (⊥ c)", "relative_intensity": 5, "raman_active": true, "kinetic_energy": "O 91%"}, {"frequency_cm-1": 318, "symmetry": "E (⊥ c)", "relative_intensity": 0, "raman_active": true, "kinetic_energy": "Pd 42%, Rh 41%, O 16%"}, {"frequency_cm-1": 330, "symmetry": "A1", "relative_intensity": null, "raman_active": true, "kinetic_energy": "O 100%"}, {"frequency_cm-1": 501, "symmetry": "E (⊥ c)", "relative_intensity": 100, "raman_active": true, "kinetic_energy": "O 90%", "motion": "stretches Pd–O and Rh–O"}, {"frequency_cm-1": 515, "symmetry": "A2 (∥ c)", "relative_intensity": 0, "raman_active": false, "kinetic_energy": "O 91%", "motion": "stretches Rh–O and Pd–O"}, {"frequency_cm-1": 533, "symmetry": "E (⊥ c)", "relative_intensity": 16, "raman_active": true, "kinetic_energy": "O 89%", "motion": "stretches Rh–O"}, {"frequency_cm-1": 540, "symmetry": "E (⊥ c)", "relative_intensity": 13, "raman_active": true, "kinetic_energy": "O 96%", "motion": "stretches Pd–O"}, {"frequency_cm-1": 574, "symmetry": "A2 (∥ c)", "relative_intensity": 19, "raman_active": false, "kinetic_energy": "O 73%"}, {"frequency_cm-1": 575, "symmetry": "A1", "relative_intensity": null, "raman_active": true, "kinetic_energy": "O 100%", "motion": "stretches Pd–O"}, {"frequency_cm-1": 592, "symmetry": "E (⊥ c)", "relative_intensity": 25, "raman_active": true, "kinetic_energy": "O 90%", "motion": "stretches Rh–O"}, {"frequency_cm-1": 656, "symmetry": "A1", "relative_intensity": null, "raman_active": true, "kinetic_energy": "O 100%", "motion": "stretches Rh–O"}]}, "ground_state": {"method": "r²SCAN", "program": "dft", "energy_above_hull_meV_per_atom": 72, "magnetic_order": "antiferromagnetic"}, "notes_on_the_results": {"notes": ["For one entry of the Born tensor of the site Pd, r²SCAN gives 5.20 e and HSE06 gives 7.85 e. So large a difference is rare in our runs, and either calculation's Born charges may be far off, as may any figure that rests on them.", "The Born charges, as means over directions and each element's atoms, are 3.05 for Sr, 3.86 for Pd, 5.28 for Rh and −2.03 for O. A line's dipole needn't follow from the mean Born charges, since their principal values run from 2.39 to 4.36 for Sr, from 1.17 to 5.20 for Pd, from 3.18 to 6.32 for Rh and from −3.74 to −0.71 for O.", "The remaining notes are on the crystal's structure and ground state.", "Without a U, the gap in r²SCAN of a compound with moments on an open d shell can be several times too narrow.", "The ground state leaves out spin–orbit coupling, which is strong on Rh, and can change or remove the moments, and with them the order and any gap."]}, "run_times": {"this_property": ["r²SCAN finite-difference Γ-point phonons with their ground state (18 atoms, 196 k-points, spin-polarised): 7.1 min on 16 vCPUs (Intel Xeon).", "r²SCAN single point with Berry-phase polarisation, 10 runs (18 atoms, 196 k-points, spin-polarised): 13 s to 1.9 min each on 16 vCPUs (Intel Xeon), summing to 11 min.", "HSE06 single point (18 atoms, 48 k-points, spin-polarised): 69 s on 16 vCPUs (Intel Xeon).", "HSE06 DFPT permittivity and Born charges with their ground state (18 atoms, 48 k-points, further k-points of its own for the field's response, spin-polarised): 11 min on 32 vCPUs (Intel Xeon).", "Together these used 11 vCPU-hours."]}}